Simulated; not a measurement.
{"formula": "LaMg2Au4Al", "space_group": "R-3m", "property": "electric field gradients and quadrupole couplings", "method": {"name": "r²SCAN", "program": "dft", "known_error": "These runs use's own PAW data, which differ from the ground state's."}, "notes": ["The gradients are for atoms at rest. Vzz is the tensor's principal value of largest size. A coupling is the size of eQVzz/h, for the isotope's tabulated quadrupole moment Q (Stone, IAEA, INDC(NDS)-0833, 2021). A site's number counts its element's sites in the structure's order.", "Spin–orbit coupling is left out, which can move the gradients at and beside Au. In our tests it moved some heavy elements' by next to nothing, and Bi's in Bi₂Se₃ by over half."], "caution": "Some of these results are doubtful; see the notes after them.", "values": {"sites": {"La": {"Vzz_1e21_V_per_m2": 1.78, "asymmetry": 0.0, "isotope": "139La", "quadrupole_coupling_size_MHz": 8.86, "highest_NQR_line_MHz": 1.9}, "Mg": {"Vzz_1e21_V_per_m2": 0.72, "asymmetry": 0.0, "isotope": "25Mg", "quadrupole_coupling_size_MHz": 3.45, "highest_NQR_line_MHz": 1.03}, "Au1": {"Vzz_1e21_V_per_m2": 3.31, "asymmetry": 0.0, "Vzz_axis": "along c (towards a neighbouring Mg)", "isotope": "197Au", "quadrupole_coupling_size_MHz": 43.7, "highest_NQR_line_MHz": 21.9}, "Au2": {"Vzz_1e21_V_per_m2": -4.75, "asymmetry": 0.0, "Vzz_axis": "along c (towards a neighbouring Al)", "isotope": "197Au", "quadrupole_coupling_size_MHz": 62.9, "highest_NQR_line_MHz": 31.4}, "Al": {"Vzz_1e21_V_per_m2": 0.57, "asymmetry": 0.0, "isotope": "27Al", "quadrupole_coupling_size_MHz": 2.01, "highest_NQR_line_MHz": 0.602}}}, "structure": {"cell": {"a": 4.513, "c": 27.474}, "sites": [["La", "3a", 0, 0, 0], ["Mg", "6c", 0, 0, 0.2371], ["Au", "6c", 0, 0, 0.1344], ["Au", "6c", 0, 0, 0.4006], ["Al", "3b", 0, 0, 0.5]], "relaxed_in": "r²SCAN", "starting_structure": "a calculated one from the Alexandria database"}, "ground_state": {"method": "r²SCAN", "program": "dft", "energy_above_hull_meV_per_atom": 90, "magnetic_order": "none"}, "notes_on_the_results": {"notes": ["By Löwdin's projections in the DFT code, Au1's d orbitals hold 9.72 electrons, and dxy + dx²−y² − (dxz + dyz)/2 − dz² is −0.04, with z along the axis of Vzz; Au2's d orbitals hold 9.68 electrons, and dxy + dx²−y² − (dxz + dyz)/2 − dz² is +0.04, with z along the axis of Vzz. These counts move charge from anions to cations, so they compare only between sites with like neighbours, and to about 0.03 electron. A positive imbalance makes Vzz more positive, but uneven p orbitals, which aren't counted, often outweigh it.", "The gradient at Au1 and Au2 is less sure than the known error says. Those of linear gold(I) were 11 to 38% too small, and those of square-planar gold(III) up to 1.9 mm/s off, most of all where the measured one is near zero.", "At La, Mg and Al, a coarser mesh of k-points may change the gradient by up to a quarter, or by 0.04 × 10²¹ V/m² where it is small."]}, "run_times": {"this_property": ["r²SCAN single point with electric field gradients (8 atoms, 2,700 k-points): 59 s on 4 vCPUs (Intel Xeon).", "r²SCAN single point with electric field gradients on a coarser k-mesh as a check (8 atoms, 1,372 k-points): 1.7 min on 4 vCPUs (Intel Xeon).", "r²SCAN single point (8 atoms, 722 k-points): 37 s on 4 vCPUs (Intel Xeon).", "Together these used 13 vCPU-minutes."]}}